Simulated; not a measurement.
{"formula": "Y3PdPt8", "space_group": "R3m", "property": "orbital make-up of the electronic states", "method": {"name": "r²SCAN, with Löwdin's projections of the states", "program": "our DFT code", "known_error": "In our tests on 61 crystals, our DFT code and VASP agreed within 0.05 eV on a centre and 1 point on a share nine times in ten, but another choice of orbitals often changes a share by 10 to 60% of itself, and typically moves a centre by 0.1 eV, or by 0.3 for an early metal's d and 0.7 for a metal's p."}, "notes": ["Our DFT code projects the states on free atoms' orbitals, made orthogonal by Löwdin's method, and our own script averages over energy, so counts and shares are approximate.", "A shell's centre is the mean energy of the middle 80% of its filled states, over all its element's atoms, and its marks are the means around their 10% and 90% points. Its count includes its share of the bonds, so a formally empty shell has one too.", "Energies are from the Fermi level, and states are counted down to −12 eV, or −17 for Y 4d. A shell may have gaps between its marks, so its centre is a mean and needn't be a level. Weight in a distant band can pull a mark far out, and the centre too.", "Densities of states are of both spins, and are converged to about 5%, except beside narrow peaks and in dips. Those at the Fermi level are averaged over about 0.1 eV, so beside a steep edge they take in its tail.", "The rest of the states lies in shells that aren't named, such as most elements' outer s, or in no orbital, as between the atoms. Most metals' empty p shells aren't projected on, so their neighbours' counts and shares take in part of that weight.", "The d shell of Y is wide enough to take in part of the neighbours' states, so its weight in the filled states and at the Fermi level can be too high.", "These states are calculated without spin–orbit coupling, which would split Pt 5d."], "values": {"filled_shells": {"Y 4d": {"electrons_per_atom": 2.0, "centre_eV": -3.15, "lower_mark_eV": -5.8, "upper_mark_eV": -0.4}, "Pd 4d": {"electrons_per_atom": 9.4, "centre_eV": -1.91, "lower_mark_eV": -3.8, "upper_mark_eV": -0.9}, "Pt 5d": {"electrons_per_atom": 8.9, "centre_eV": -3.5, "lower_mark_eV": -5.7, "upper_mark_eV": -1.2}}, "states_at_the_fermi_level_per_eV_per_atom": 0.76, "mean_states_per_eV_per_atom_in_ranges_from_the_fermi_level": {"−1.5 to 0 eV": 0.93, "−0.3 to 0 eV": 0.82, "0 to 0.3 eV": 0.52, "0 to 1.5 eV": 0.43}, "shares_at_the_fermi_level_percent": {"Pt 5d": 50, "Y 4d": 21, "Pd 4d": 4, "the rest": 25}, "states_at_the_fermi_level_per_eV_per_atom_of_its_element": {"Y 4d": 0.64, "Pd 4d": 0.33, "Pt 5d": 0.58}}, "structure": {"cell": {"a": 5.353, "c": 26.32}, "sites": [["Y", "3a", 0, 0, 0], ["Y", "3a", 0, 0, 0.1315], ["Y", "3a", 0, 0, 0.5226], ["Pd", "3a", 0, 0, 0.6402], ["Pt", "3a", 0, 0, 0.3209], ["Pt", "3a", 0, 0, 0.8209], ["Pt", "9b", 0.1667, 0.8333, 0.4047], ["Pt", "9b", 0.1681, 0.8319, 0.9038]], "relaxed_in": "r²SCAN", "starting_structure": "a calculated one from the Alexandria database"}, "ground_state": {"method": "r²SCAN", "program": "our DFT code", "energy_above_hull_meV_per_atom": 33, "magnetic_order": "none"}, "notes_on_the_results": {"notes": ["Within 1.5 eV of the Fermi level the density of states, per eV and atom and averaged over about 0.1 eV, is highest (1.57) at the lower end of that range. Within 1.5 eV of the Fermi level it is lowest (0.25) at the upper end of that range."]}, "run_times": {"this_property": ["Our DFT code, r²SCAN single point with density of states (12 atoms, 8×8×8 k-mesh, 15×15×15 k-mesh for the density of states): 2.4 min on 16 vCPUs (Intel Xeon)."]}}